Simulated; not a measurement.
{"formula": "GeS", "space_group": "P4/nmm", "property": "electronic permittivity and Born charges", "method": {"name": "HSE06 perturbation theory, with the ions held, on the structure from r²SCAN+rVV10", "program": "dft", "known_error": "In our tests of HSE06 on 19 crystals without moments, the electronic permittivity was typically 2% from the measured one, and at worst 35% too low."}, "notes": ["The indices and the reflectance, at normal incidence, hold well below the gap and above the vibrations, and the polarisability is by Clausius and Mossotti's relation. A single permittivity is a mean over directions, and the single index and the reflectance follow from the mean electronic permittivity. The principal indices are listed lowest first, and the birefringence is their spread.", "Tensors have x along a and y in the plane of a and b, and a Born tensor is that of the atom at its site's listed position, with a row for each direction of the field."], "caution": "Some of these results are doubtful; see the notes after them.", "values": {"electronic_permittivity": 18.9, "refractive_index": 4.34, "principal_refractive_indices": [3.236, 4.801, 4.801], "birefringence": 1.565, "reflectance_below_the_gap": 0.391, "electronic_polarisability_Å3_per_formula_unit": 8.45, "electronic_permittivity_tensor": [[23.0, 0, 0], [0, 23.0, 0], [0, 0, 10.5]], "born_charges_e": [{"site": "Ge", "mean": 4.76, "tensor": [[5.88, 0, 0], [0, 5.88, 0], [0, 0, 2.51]]}, {"site": "S", "mean": -4.76, "tensor": [[-5.88, 0, 0], [0, -5.88, 0], [0, 0, -2.51]]}]}, "measured": ["Measured on GeS (Pnma): electronic permittivity 14.8 (along c).", "Measured on GeS (Pnma): refractive index 3.267 (at 589 nm).", "Measured on GeS (Pnma): refractive index 3.5 (single crystal, 298 K, zero-frequency limit, electronic part only)."], "structure": {"origin_choice": 2, "cell": {"a": 3.836, "c": 5.617}, "sites": [["Ge", "2c", 0.25, 0.25, 0.2139], ["S", "2c", 0.25, 0.25, 0.7858]], "relaxed_in": "r²SCAN+rVV10", "starting_structure": "a guess, made by putting other elements into another crystal's structure, and relaxing or resizing it with learned potentials"}, "ground_state": {"method": "r²SCAN+rVV10", "program": "dft", "energy_above_hull_meV_per_atom": 110, "magnetic_order": "none"}, "notes_on_the_results": {"notes": ["Where the gap without exact exchange is narrow or closed, as it is here, HSE06's electronic permittivity can be far off.", "The structure's stability wasn't tested in HSE06. In r²SCAN+rVV10 a vibration at Γ is imaginary, at 140i cm⁻¹.", "The remaining notes are on the crystal's structure and ground state.", "Another structure of this formula, a measured one (COD 2107064) in space group Pnma, lies 90 meV per atom below the crystal.", "At its size, the gap in r²SCAN+rVV10 is typically 20 to 40% too narrow, by our tests, and can be under half the real one."]}, "run_times": {"this_property": ["HSE06 single point (4 atoms, 96 k-points): 8 s on 16 vCPUs (AMD EPYC).", "HSE06 DFPT permittivity and Born charges with their ground state (4 atoms, 96 k-points, 800-point k-mesh for the field's response in a reduced basis, 1,960-point k-mesh for the sum of the electric susceptibility, 3×3×3 k-mesh for the exact exchange in that response): 14 min on 16 vCPUs (AMD EPYC).", "Together these used 3.8 vCPU-hours."]}}